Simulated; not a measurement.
{"formula": "Rb2Te2", "space_group": "P-62m", "property": "Pockels effect", "method": {"name": "r²SCAN perturbation theory for χ⁽²⁾, the Raman tensors and the Born charges, and r²SCAN+rVV10 finite displacements for the vibrations at Γ, in a clamped cell at 0 K and at low optical frequency", "program": "The DFT code, with our own scripts for combining those by Veithen, Gonze and Ghosez's formula", "known_error": "In our tests on three crystals whose gaps in r²SCAN are under 1.5 eV, CdSe's r was 0.9 times the measured one, GaAs's 1.4 times, and CuCl's had the wrong sign."}, "notes": ["r is in Voigt's notation, with x along a and z along c. Symmetry gives the entries that aren't listed, and all change sign in the inverted crystal.", "Each largest value is over all polarisations of the light and directions of the field. The field's sense, which isn't given, is the one that makes r positive, and its parts' signs follow that.", "A field E changes the refractive index n by −n³rE/2.", "The values leave out spin–orbit coupling.", "The remaining notes are on the crystal's structure and ground state.", "A real form can lie above another if it is made at high pressure or temperature. DFT can also misrank two forms, as r²SCAN puts rutile above anatase, and hcp Co above bcc.", "Without spin–orbit coupling, a narrow gap in r²SCAN+rVV10 of a compound of Sb, Te, Hg or Tl can be too wide as well as too narrow.", "With spin–orbit coupling a gap in r²SCAN+rVV10 is usually too narrow, so it needn't be nearer the real one than the gap without."], "caution": "The crystal's structure or ground state is in some doubt; see the notes after the results.", "structure": {"cell": {"a": 9.911, "c": 6.579}, "sites": [["Rb", "3f", 0.3192, 0, 0], ["Rb", "3g", 0.6531, 0, 0.5], ["Te", "2e", 0, 0, 0.2876], ["Te", "4h", "1/3", "2/3", 0.2135]], "relaxed_in": "r²SCAN+rVV10", "starting_structure": "a calculated one from the Materials Project"}, "values": {"largest_r_pm_per_V": 0.22, "largest_n3r_pm_per_V": 1.19, "largest_n3r_over_the_permittivity_along_the_field_pm_per_V": 0.26, "of_the_largest_r": {"light_polarised": "along a", "field": "along a", "electrons_part_pm_per_V": 0.05, "ions_part_pm_per_V": 0.17, "clamped_permittivity_along_the_field": 4.65, "vibrations_that_give_most": [{"frequency_cm-1": 75, "part_pm_per_V": 0.5, "kinetic_energy": "95% on Rb"}, {"frequency_cm-1": 94, "part_pm_per_V": -0.3, "kinetic_energy": "65% on Rb and 35% on Te"}]}, "r_pm_per_V": {"r11": -0.22}, "electrons_parts_pm_per_V": {"r11": -0.05}, "ions_parts_pm_per_V": {"r11": -0.17}, "refractive_indices_for_light_polarised": {"across c": 1.766, "along c": 2.4}}, "ground_state": {"method": "r²SCAN+rVV10", "program": "dft", "energy_above_hull_meV_per_atom": 31, "magnetic_order": "none"}, "notes_on_the_results": {"notes": ["The electrons' response keeps r²SCAN's own gap, which is about 0.7 eV on its k-mesh, though a mesh can miss the band edges. The cell is clamped, as above its acoustic resonances, so the part that a piezoelectric strain adds is left out.", "An assumed error of 0.06 eV/Å² in the force constants could change the largest r by about 0.02 pm/V.", "The product n³r is largest for about the same light and field as r.", "The ratio of n³r to the clamped permittivity along the field is largest for about the same light and field as r.", "The remaining notes are on the crystal's structure and ground state.", "The crystal lies 31 meV per atom above another structure of this formula, one from the Materials Project in space group Pbam."]}, "run_times": {"this_property": ["r²SCAN DFPT Raman tensors and χ⁽²⁾ with their ground state (12 atoms, 36 k-points, 324-point k-mesh for the density and further k-points of its own for the field's response): 22 min on 16 vCPUs (Intel Xeon).", "r²SCAN+rVV10 finite-difference Γ-point phonons with their ground state (12 atoms, 80 k-points): 6.8 min on 4 vCPUs (Intel Xeon Platinum 8488C).", "r²SCAN DFPT permittivity and Born charges with their ground state (12 atoms, 80 k-points, 175-point k-mesh for the density and further k-points of its own for the field's response): 5.7 min on 4 vCPUs (Intel Xeon 6975P-C).", "Together these used 6.7 vCPU-hours."]}}